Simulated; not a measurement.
{"formula": "Cd4SeS3", "space_group": "R3m", "property": "point defect", "of": {"defect": "S on Cd's site", "site": ["Cd", "3a", 0, 0, 0.4964]}, "method": {"name": "HSE06 supercell at one k-point, with the atoms held where r²SCAN+rVV10 left them after a search in PBEsol, and corrected for its size", "program": "VASP 6.6.1, with our DFT code for the band gap and the permittivities, and pydefect 0.10.1 for the correction", "known_error": "This sort of defect wasn't checked systematically, but donors' levels deeper than 0.1 eV were 0.3 eV from measured ones on average, and anion vacancies' 0.5 eV."}, "notes": ["Charges from +4 to −2 were calculated, in a supercell of 56 atoms whose images lie 11.1 Å apart. There, at one mean-value k-point, away from Γ, VASP relaxed 27 defect structures with PBEsol, and then, with r²SCAN+rVV10, the best at each charge that the defect held. A relaxation stops, often at its first step in the second functional, once it is predicted to gain under 4 meV more in the first or 8 meV in the second, and that gain is counted. One that runs out of steps may have up to 50 meV left. The size correction (after Kumagai and Oba) uses a static permittivity of 9.2. Of three sites it is on the one that is lowest at a charge of +4, by 0.33 and 0.58 eV in PBEsol. Its other charges were started only there, and on another site its levels may differ. Of the four sites that Cd has, only three were calculated.", "The remaining notes are on the crystal's structure and ground state.", "The gap in r²SCAN+rVV10 is typically 20 to 30% too narrow, by our tests."], "caution": "Some of these results are doubtful; see the notes after them.", "structure": {"cell": {"a": 4.179, "c": 40.993}, "sites": [["Cd", "3a", 0, 0, 0], ["Cd", "3a", 0, 0, 0.2447], ["Cd", "3a", 0, 0, 0.4964], ["Cd", "3a", 0, 0, 0.7481], ["Se", "3a", 0, 0, 0.3091], ["S", "3a", 0, 0, 0.0617], ["S", "3a", 0, 0, 0.5582], ["S", "3a", 0, 0, 0.8099]], "relaxed_in": "r²SCAN+rVV10", "starting_structure": "a calculated one from the Alexandria database"}, "values": {"host_band_gap_eV": 1.71, "stable_charges": [1, 0, -1], "further_charges_may_be_stable": true, "transition_levels": [{"charges": "+1/0", "above_valence_band_eV": 0.45, "below_conduction_band_eV": 1.27}, {"charges": "0/-1", "above_valence_band_eV": 1.55, "below_conduction_band_eV": 0.17}]}, "ground_state": {"method": "r²SCAN+rVV10", "program": "our DFT code", "energy_above_hull_meV_per_atom": 7, "magnetic_order": "none"}, "notes_on_the_results": {"notes": ["VASP then ran HSE06 on five of the defect's structures and on the perfect cell, with the atoms held. Those are the states that were stable in r²SCAN or might become so, and the hybrid hasn't tested any other charge. The valence-band top is the perfect cell's highest level, moved by r²SCAN's step from its k-point to the true top, and the gap of 1.7 eV is HSE06's by our DFT code.", "As the Fermi level rises through the gap, the defect's charge seems to go from +1 to 0, then −1. (+1/0) lies 0.45 eV above the valence-band top and 1.27 eV below the conduction-band bottom. (0/−1) lies 1.55 eV above the valence-band top and 0.17 eV below the conduction-band bottom.", "Counting from the valence-band top, the study from r²SCAN+rVV10's energies, in the same gap, has (+1/0) at 0.39 eV; (0/−1) at 1.36 eV; (−1/−2) at 1.65 eV.", "At a charge of +1, with one unpaired electron and 78% of the atoms' spin on three S, it has 2 S at 2.06 to 2.10 Å, where Cd had 4 S at 2.54 Å (of which 2 S are now 2.94 to 2.98 Å away), and lies 0.5 Å off the site. At a charge of 0, it has 2 S at 2.17 Å, where Cd had 4 S at 2.54 Å (of which 2 S are now 2.77 to 3.34 Å away), and lies 0.9 Å off the site. At a charge of −1, with one unpaired electron and 63% of the atoms' spin on one S, it has 1 S at 2.08 Å, where Cd had 4 S at 2.54 Å (of which 3 S are now 2.85 to 3.41 Å away), and lies 1.2 Å off the site.", "Places off the site weren't searched at a charge of +4, and so small an ion may lie lower at one. Only the nearest neighbours are listed, so longer bonds may be left out.", "The study in r²SCAN has these doubts, which the hybrid hasn't tested. A separate search, for the crystal's doping limits, found this defect lower, with a formation energy at the valence-band top of 1.50 eV at a charge of +2 and 1.54 eV at +1, though perhaps on another site. So a stable charge or a level may be missing or wrong here.", "The remaining notes are on the crystal's structure and ground state.", "Another structure of this formula, one from Alexandria in space group Pmn2_1, lies 5 meV per atom below the crystal."]}, "run_times": {"this_property": ["Our DFT code, r²SCAN single point, 2 runs (8 atoms): 6 s (64 k-points) and 13 s (196 k-points) on 4 vCPUs (AMD EPYC).", "Our DFT code, r²SCAN single point with band energies, 3 runs (8 atoms): from 8 s (64 k-points, bands at 7 k-points) to 15 s (64 k-points, bands at 41 k-points) on 4 vCPUs (AMD EPYC), summing to 33 s.", "Our DFT code, HSE06 single point (8 atoms, 100 k-points): 40 s on 16 vCPUs (AMD EPYC).", "Our DFT code, r²SCAN DFPT Γ-point phonons, permittivity and Born charges with their ground state (8 atoms, 128 k-points, 432-point k-mesh for the density and further k-points of its own for the field's response): 83 s on 16 vCPUs (AMD EPYC).", "pydefect, finite-size charge corrections, 29 runs: 2 to 3 s each on 4 vCPUs, summing to 62 s.", "Its runs, timed or not, include those on the perfect crystal, and the semilocal search for the defect's structures."]}}